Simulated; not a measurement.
{"formula": "NdNiAl", "space_group": "P-62m", "property": "electric field gradients and quadrupole couplings", "method": {"name": "r²SCAN", "program": "our DFT code", "known_error": "In our tests on 74 crystals, 83 quadrupole couplings of various elements lay typically 10% from the measured ones, and within 25% four times in five, though small ones can be far off."}, "notes": ["The gradients are for atoms at rest. Vzz is the tensor's principal value of largest size. A coupling is the size of eQVzz/h, for the isotope's tabulated quadrupole moment Q (Stone, IAEA, INDC(NDS)-0833, 2021). A site's number counts its element's sites in the structure's order.", "In our tests on five metals of lanthanides with 4f in the core, each relaxed in both codes, our DFT code's and VASP's gradients at atoms other than the lanthanide and Pt differed by up to a quarter, and small ones and their asymmetries by more.", "Any hyperfine field from the 4f moments of Nd is left out.", "The remaining notes are on the crystal's structure and ground state.", "A real form can lie above another if it is made at high pressure or temperature. DFT can also misrank two forms, as r²SCAN puts rutile above anatase, and hcp Co above bcc.", "Nd is calculated as trivalent, with its 4f electrons held in the core, so their moment and levels are left out. Its PAW file is pslibrary's, regenerated with an added f projector that was set by agreement with VASP."], "caution": "Some of these results are doubtful; see the notes after them.", "values": {"sites": {"Nd": {"Vzz_1e21_V_per_m2": null}, "Ni1": {"Vzz_1e21_V_per_m2": -1.98, "asymmetry": 0.0, "isotope": "61Ni", "quadrupole_coupling_size_MHz": 7.75, "highest_NQR_line_MHz": 3.87}, "Ni2": {"Vzz_1e21_V_per_m2": 7.27, "asymmetry": 0.0, "isotope": "61Ni", "quadrupole_coupling_size_MHz": 28.5, "highest_NQR_line_MHz": 14.2}, "Al": {"Vzz_1e21_V_per_m2": -1.03, "asymmetry": 0.55, "Vzz_axis": "along c", "isotope": "27Al", "quadrupole_coupling_size_MHz": 3.65, "highest_NQR_line_MHz": 1.04}}}, "structure": {"cell": {"a": 7.017, "c": 4.065}, "sites": [["Nd", "3f", 0.4202, 0, 0], ["Ni", "1a", 0, 0, 0], ["Ni", "2d", "1/3", "2/3", 0.5], ["Al", "3g", 0.7745, 0, 0.5]], "relaxed_in": "r²SCAN", "starting_structure": "a calculated one from the Materials Project"}, "ground_state": {"method": "r²SCAN", "program": "our DFT code", "energy_above_hull_meV_per_atom": 7, "magnetic_order_without_4f_moments": "none"}, "notes_on_the_results": {"notes": ["In 10²¹ V/m², Vzz comes out as +13.1 (asymmetry 0.43) at Nd. That isn't given as a value, since the 4f electrons are frozen as a round shell, which leaves out their own gradient.", "By Löwdin's projections, Al's p orbital along the axis of Vzz holds 0.85 electrons, and the two across it 0.78 each on average. These counts move charge from anions to cations, so they compare only between sites with like neighbours, and to about 0.03 electron. In our tests an imbalance of under 0.2 electron followed the gradient poorly.", "The gradient at Ni1 and Ni2 is less sure than the known error says. In our repeats of gradients over 0.3 × 10²¹ V/m² that passed our other checks, our DFT code's and VASP's sizes differed by over a quarter at 17 of 48 sites of Ni and 12 of 44 of Ir, against 4% of all others.", "At Ni1 and Ni2, a coarser mesh of k-points may change the gradient by up to a quarter, or by 0.04 × 10²¹ V/m² where it is small.", "The remaining notes are on the crystal's structure and ground state.", "The crystal lies 7 meV per atom above another structure of this formula, one built by analogy with a form of LaNiAl, in space group Pnma."]}, "run_times": {"this_property": ["Our DFT code, r²SCAN single point with electric field gradients (9 atoms, 2,880 k-points): 30 s on 16 vCPUs (AMD EPYC).", "Our DFT code, r²SCAN single point with electric field gradients (9 atoms, 1,296 k-points): 48 s on 4 vCPUs (AMD EPYC).", "Our DFT code, r²SCAN single point (9 atoms, 588 k-points): 30 s on 4 vCPUs (AMD EPYC).", "Together these used 13 vCPU-minutes."]}}